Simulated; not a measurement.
{"molecule": "Sc(NH2)", "what": "How amidoscandium ionises, takes up an electron and breaks into ions, in the gas", "formula": "H2NSc", "ligands": {"NH2": "amido"}, "about": "Each species is calculated as one molecule in vacuum, in its lowest form found. Molecules are chosen to fill series, and some have never been made.", "series": ["The ions of M(NH2), in the gas", "The ions of ScX, in the gas", "The ions of Sc(NH2)ₙ, in the gas", "Ions by the loss of NH2 from M(NH2), in the gas", "Ions by the loss of X from ScX, in the gas", "Ions by the loss of NH2 from Sc(NH2)ₙ, in the gas"], "method": {"program": "PySCF 2.15.1, with density fitting. Our own code converges most of its orbitals, by direct minimisation, moves the atoms, and does some of its sums in a faster order.", "structures": "Relaxed in ωB97X-D3(BJ) and def2-TZVP (def2-SVP on C and H past 12 atoms), with core potentials beyond Kr, and with diffuse s and p functions for an anion. Differences of its forces gave the harmonic vibrations. Hirshfeld's charges and spins rest on spherical, spin-restricted Hartree–Fock atoms in their ground configurations, with fractional fillings.", "search": "A neutral's shapes, conformers and spins were searched with the learned potential OrbMol-v2, and then with DFT. Each ion was relaxed in its likely spins, first in def2-SVP, from the neutral's structure, from forms that the potential proposed and, with up to 8 atoms, from stretched and bent ones. It's the lowest form that any start reached, even if its bonds changed. Other isomers weren't searched for, and may lie lower.", "energies": "Differences of single points on those structures, with all electrons and scalar relativity (X2C), in x2c-TZVPPall with diffuse s, p and d functions (on H, x2c-TZVPall with a diffuse s). Each electronic state is the lowest found in ωB97X-D3(BJ), and the other methods start from it. Open shells are unrestricted, and so is a singlet where that was found to lower it. The main method is ωB97M-V, whose VV10 term is added after convergence, and B2GP-PLYP is a double hybrid. Each species has the spin that is lowest in ωB97M-V, unless all three other functionals put another lower. PBE0, and r²SCAN more so, tend to spread a hole or an extra electron too widely, which makes such ions too stable. An anion counts only if it holds its electron, in ωB97M-V and at its own structure, since the energy of one that doesn't depends on the basis.", "CCSD(T)": "On BHandHLYP's determinant of the same state, in x2c-QZVPPall with diffuse s to f functions (on H, x2c-TZVPPall with diffuse s and p). The empty orbitals are cut to the natural ones with fillings over about 10⁻⁴, and MP2 adds the rest. The valence is correlated, with the outer core of groups 1 to 12 and the filled d shell of groups 13 and 14. It isn't extrapolated to a complete basis.", "shared_terms": "Every method's value includes the same spin–orbit shift, from two-component X2C with Boettger's screening, in a split-valence basis, with 30% exact and 70% non-collinear Slater exchange, whose spin part is scaled where a transition metal's spin would otherwise change. In tests that scaling itself lowered a state by up to 0.14 eV (2% of an ionisation energy), and which states had it isn't recorded. The shift can also miss much of a degenerate level's lowering, which matters most in small radicals of heavy metals. Adiabatic values and thresholds are for 0 K, with the same unscaled zero-point energies. Vertical ones have none. An affinity is positive where the anion lies below the neutral.", "neutrals_whose_search_was_refined_in_PBE0-D3(BJ)_in_dft": ["NH2"]}, "checks_against_measurements": ["On 24 measured vertical ionisation energies of transition metals' compounds (d⁰ and d¹⁰ halides and oxides, metallocenes and two carbonyls), ωB97M-V is off by a mean of 0.22 eV (2.3%), which passes the limit of 5% that was set beforehand, as do its trends. It had no case like this one, so this counts as unchecked.", "On 23 measured adiabatic ionisation energies of transition metals' compounds (small oxides, carbonyls, Cp compounds and three monofluorides), ωB97M-V is off by a mean of 0.22 eV (2.9%), which passes the limit of 5% that was set beforehand, as do its trends. It had no case like this one, so this counts as unchecked.", "On 36 measured adiabatic electron affinities of transition metals' compounds (mostly oxides and carbonyls, with only two halides), ωB97M-V is off by a mean of 0.20 eV (9.8%), which passes the limit of 12% that was set beforehand, as do its trends. It had no case like this one, so this counts as unchecked.", "On 14 measured vertical detachment energies (two thirds of them of metal halides' closed-shell anions), ωB97M-V is off by a mean of 0.13 eV (2.7%), but that is too few to judge. It gave no value for 1 more. Its mean signed error is -2.0%, and its largest is 0.22 eV. Its differences between related molecules are 17% off, and 5 of the 5 that are clearly not zero have the right sign. The other methods' mean errors are PBE0-D3(BJ) 11.1% on 14, r²SCAN-D4 15.0% on 14, B2GP-PLYP-D3(BJ) 5.4% on 14, CCSD(T) 1.2% on 14.", "On 16 measured thresholds of dissociative ionisation (of halomethanes, three hydrides and three carbonyls), ωB97M-V is off by a mean of 0.25 eV (2.1%), which passes the limit of 3% that was set beforehand, as do its trends. It had no case like this one, so this counts as unchecked.", "Vertical affinities and the other thresholds have no check of their own."], "check_of_the_search": "120 of these molecules, of up to 25 atoms, were drawn at random and calculated again from other starts, with twice the search. Of 63 main-group ones, 59 kept their ionisation energies and adiabatic affinity within 0.05 eV (about 0.5% of an ionisation energy), and in 1 a value changed by over 0.2 eV or only one search found the ion. Of 57 with a transition metal, 54 kept their ionisation energies and adiabatic affinity within 0.05 eV (about 0.5% of an ionisation energy), and in none a value changed by over 0.2 eV or only one search found the ion.", "check_in_a_second_code": "Psi4 1.11 repeated ωB97M-V's single points for 56 small molecules drawn at random, from its own first guess and with no search for the electronic state. Of 99 adiabatic ionisation energies and affinities, 88 agree within 0.02 eV (about 0.2% of an ionisation energy, or 1% of an affinity), and 9 differ by over 0.1 eV. In 8 of those Psi4's total energies are the higher, as they would be if it stopped in a higher state. The median difference is 0.3 meV. ", "doubts": ["Some of these results are doubtful; see the notes after them."], "ionisation": {"vertical_ionisation_energy": {"eV": {"ωB97M-V": 6.06, "PBE0-D3(BJ)": 5.95, "r²SCAN-D4": 5.87, "B2GP-PLYP-D3(BJ)": 6.18, "CCSD(T)": 6.48}, "agreement": "They agree on its sign, and span 0.61 eV (10% of ωB97M-V's).", "of_which_eV": {"spin–orbit": 0.0}}, "adiabatic_ionisation_energy": {"eV": {"ωB97M-V": 6.07, "PBE0-D3(BJ)": 5.95, "r²SCAN-D4": 5.87, "B2GP-PLYP-D3(BJ)": 6.19, "CCSD(T)": 6.49}, "agreement": "They agree on its sign, and span 0.62 eV (10% of ωB97M-V's).", "of_which_eV": {"zero-point": 0.01, "spin–orbit": 0.0}}, "the_ion's_relaxation_from_the_neutral's_structure_in_ωB97M-V_eV": -0.01, "the_orbital_that_is_emptied_in_ωB97M-V": {"percent_on": {"Sc 4s": 79, "Sc 3d": 13, "beyond the free atoms' filled and partly filled shells": 7}, "rms_radius_Å": 2.0, "without_that_electron_it_is_a": "doublet"}}, "attachment": {"vertical_electron_affinity": {"eV": {"ωB97M-V": 0.28, "PBE0-D3(BJ)": 0.44, "r²SCAN-D4": 0.42, "B2GP-PLYP-D3(BJ)": 0.26, "CCSD(T)": 0.21}, "agreement": "They agree on its sign, and span 0.23 eV (82% of ωB97M-V's).", "of_which_eV": {"spin–orbit": 0.0}}, "adiabatic_electron_affinity": {"eV": {"ωB97M-V": 0.43, "PBE0-D3(BJ)": 0.53, "r²SCAN-D4": 0.49, "B2GP-PLYP-D3(BJ)": 0.41, "CCSD(T)": 0.36}, "agreement": "They agree on its sign, and span 0.17 eV (40% of ωB97M-V's).", "of_which_eV": {"zero-point": 0.02, "spin–orbit": 0.0}}, "anion's_vertical_detachment_energy": {"eV": {"ωB97M-V": 0.57, "PBE0-D3(BJ)": 0.67, "r²SCAN-D4": 0.6, "B2GP-PLYP-D3(BJ)": 0.67, "CCSD(T)": 0.58}, "agreement": "They agree on its sign, and span 0.10 eV (18% of ωB97M-V's).", "of_which_eV": {"spin–orbit": 0.0}}, "the_ion's_relaxation_from_the_neutral's_structure_in_ωB97M-V_eV": -0.12, "the_extra_electron's_orbital_in_the_relaxed_anion_in_ωB97M-V": {"percent_on": {"Sc 3d": 66, "Sc 4s": 11, "beyond the free atoms' filled and partly filled shells": 23}, "rms_radius_Å": 1.6, "note": "One of the two states is a broken-symmetry singlet, which can make this orbital too local.", "without_that_electron_it_is_a": "singlet"}}, "breaking": {"a_threshold_is": "The least energy that an electron has to bring, for two parts at rest in their lowest forms. An ion can appear later than that, since no barrier or rate of breaking is calculated, and attachment happens only at the molecule's resonances, which aren't calculated either. A negative threshold means that the step gives out energy. To break a bond into neutrals or an ion pair, an electron usually has to excite the molecule first, which can take several eV more than the energy given. Only the breaks that are listed were calculated, and another, such as one within a ligand or the loss of H2 or HX, may need less.", "breaks": [{"parts": [{"species": "Sc", "name": "scandium atom", "spins": {"Sc": "doublet", "Sc⁺": "triplet"}, "in_ωB97M-V_eV": {"adiabatic ionisation energy": 6.47}, "notes": ["The lowest form found of Sc⁻ doesn't hold its electron in ωB97M-V."]}, {"species": "NH2", "name": "amino radical", "spins": {"NH2": "doublet", "NH2⁺": "triplet", "NH2⁻": "singlet"}, "in_ωB97M-V_eV": {"adiabatic ionisation energy": 11.11, "adiabatic electron affinity": 0.67}}], "thresholds": [{"bond dissociation energy at 0 K": "Sc(NH2) → Sc + NH2", "eV": {"ωB97M-V": 3.58, "PBE0-D3(BJ)": 3.64, "r²SCAN-D4": 3.8, "B2GP-PLYP-D3(BJ)": 3.56, "CCSD(T)": 3.79}, "agreement": "They agree on its sign, and span 0.24 eV (7% of ωB97M-V's).", "of_which_eV": {"zero-point": -0.11, "spin–orbit": 0.0}}, {"dissociative ionisation": "e⁻ + Sc(NH2) → Sc⁺ + NH2 + 2 e⁻", "eV": {"ωB97M-V": 10.05, "PBE0-D3(BJ)": 9.97, "r²SCAN-D4": 9.93, "B2GP-PLYP-D3(BJ)": 10.03, "CCSD(T)": 10.35}, "agreement": "They agree on its sign, and span 0.42 eV (4% of ωB97M-V's).", "of_which_eV": {"zero-point": -0.11, "spin–orbit": 0.0}, "dissociation_energy_of_Sc(NH2)⁺_into_these_in_ωB97M-V_eV": 3.99}, {"dissociative ionisation": "e⁻ + Sc(NH2) → Sc + NH2⁺ + 2 e⁻", "eV": {"ωB97M-V": 14.69, "PBE0-D3(BJ)": 14.73, "r²SCAN-D4": 14.88, "B2GP-PLYP-D3(BJ)": 14.65, "CCSD(T)": 14.92}, "agreement": "They agree on its sign, and span 0.27 eV (2% of ωB97M-V's).", "of_which_eV": {"zero-point": -0.17, "spin–orbit": 0.0}, "dissociation_energy_of_Sc(NH2)⁺_into_these_in_ωB97M-V_eV": 8.62}, {"dissociative attachment": "e⁻ + Sc(NH2) → Sc + NH2⁻", "eV": {"ωB97M-V": 2.91, "PBE0-D3(BJ)": 3.09, "r²SCAN-D4": 3.27, "B2GP-PLYP-D3(BJ)": 2.92, "CCSD(T)": 3.07}, "agreement": "They agree on its sign, and span 0.36 eV (12% of ωB97M-V's).", "of_which_eV": {"zero-point": -0.12, "spin–orbit": 0.0}, "dissociation_energy_of_Sc(NH2)⁻_into_these_in_ωB97M-V_eV": 3.34}, {"ion pair": "e⁻ + Sc(NH2) → Sc⁺ + NH2⁻ + e⁻", "eV": {"ωB97M-V": 9.38, "PBE0-D3(BJ)": 9.43, "r²SCAN-D4": 9.4, "B2GP-PLYP-D3(BJ)": 9.39, "CCSD(T)": 9.63}, "agreement": "They agree on its sign, and span 0.25 eV (3% of ωB97M-V's).", "of_which_eV": {"zero-point": -0.12, "spin–orbit": 0.0}}]}], "notes": ["In ωB97M-V the lowest dissociative ionisation here is e⁻ + Sc(NH2) → Sc⁺ + NH2 + 2 e⁻, at 10.05 eV. It's the lowest in the other methods too."]}, "structures": [{"species": "Sc(NH2)", "spin": "singlet", "⟨S²⟩_in_ωB97M-V": 0.08, "spins_relaxed": ["singlet", "triplet"], "electronic_energies_of_other_low_spins_over_this_one_eV": {"triplet": {"ωB97M-V": 0.37, "PBE0-D3(BJ)": 0.16, "r²SCAN-D4": 0.12, "B2GP-PLYP-D3(BJ)": 0.36}}, "starts_relaxed": {"by the learned potential": 34, "by DFT": 10}, "in_ωB97X-D3(BJ)": {"parts": [{"part": "Sc", "count": 1, "Hirshfeld_charge_e": 0.22, "Hirshfeld_spin": 0.0}, {"part": "NH2", "count": 1, "distances_Å": {"Sc–N": 1.935}, "Hirshfeld_charge_e": -0.22, "Hirshfeld_spin": 0.0}], "zero_point_energy_eV": 0.631, "harmonic_wavenumbers_cm⁻¹": "374 448 653 1526 3546 3638", "atoms_Å": "Sc 0.000 0.000 0.000; N -0.522 0.908 -1.627; H -0.227 0.672 -2.567; H -1.146 1.705 -1.675"}}, {"species": "Sc(NH2)⁺", "spin": "doublet", "⟨S²⟩_in_ωB97M-V": 0.75, "starts_relaxed": {"by the learned potential": 10, "by DFT": 3}, "in_ωB97X-D3(BJ)": {"parts": [{"part": "Sc", "count": 1, "Hirshfeld_charge_e": 1.12, "Hirshfeld_spin": 1.0}, {"part": "NH2", "count": 1, "distances_Å": {"Sc–N": 1.922}, "Hirshfeld_charge_e": -0.12, "Hirshfeld_spin": 0.0}], "zero_point_energy_eV": 0.644, "harmonic_wavenumbers_cm⁻¹": "435 604 684 1543 3524 3606", "atoms_Å": "Sc 0.000 0.000 0.000; N -0.534 0.893 -1.616; H -0.214 0.680 -2.556; H -1.190 1.665 -1.690"}}, {"species": "Sc(NH2)⁻", "spin": "doublet", "⟨S²⟩_in_ωB97M-V": 0.75, "spins_relaxed": ["doublet", "quartet"], "starts_relaxed": {"by the learned potential": 20, "by DFT": 5}, "in_ωB97X-D3(BJ)": {"parts": [{"part": "Sc", "count": 1, "Hirshfeld_charge_e": -0.61, "Hirshfeld_spin": 0.99}, {"part": "NH2", "count": 1, "distances_Å": {"Sc–N": 2.068}, "Hirshfeld_charge_e": -0.39, "Hirshfeld_spin": 0.01}], "zero_point_energy_eV": 0.61, "harmonic_wavenumbers_cm⁻¹": "315 347 530 1535 3513 3601", "atoms_Å": "Sc 0.000 0.000 0.000; N -0.558 0.972 -1.738; H -0.240 0.758 -2.678; H -1.204 1.752 -1.811"}}], "notes_on_the_results": {"doubts": ["ωB97M-V is 0.42 eV from CCSD(T) for the adiabatic ionisation energy (and over 0.35 eV for the vertical ionisation energy), so the main value is unsure.", "In the reference determinant of CCSD(T), Sc(NH2) is a mixture of spins (⟨S²⟩ is 0.28, against 0.00 for a pure singlet), which makes CCSD(T) and B2GP-PLYP-D3(BJ) less sure.", "In r²SCAN-D4, Sc⁺ slid away from the electronic state that it started in.", "In ωB97M-V, Sc(NH2) at the anion's structure is a mixture of spins (⟨S²⟩ is 0.27, against 0.00 for a pure singlet), and no energy is corrected for that."]}, "run_times": ["search over shapes, conformers and spins, with the learned potential OrbMol-v2 (4 atoms): 13 s on 4 vCPUs (AMD EPYC).", "ωB97X-D3(BJ) relaxations of a neutral species, with its vibrations, and its single points in four functionals and with spin–orbit coupling, and its ions at that structure, its Hartree–Fock orbitals and its dipole in small fields, in PySCF, 3 runs (1 to 4 atoms): 36 to 285 s each on 4 vCPUs (AMD EPYC).", "CCSD(T) in a quadruple-zeta basis, in PySCF, 8 runs (1 to 4 atoms): 9 to 171 s each on 4 vCPUs (AMD EPYC).", "search over the ions' shapes, conformers and spins, with the learned potential OrbMol-v2, 2 runs (3 to 4 atoms): 11 to 16 s each on 4 vCPUs (AMD EPYC).", "ωB97X-D3(BJ) relaxations of a cation, with its vibrations, and its single points in four functionals and with spin–orbit coupling, in PySCF, 3 runs (1 to 4 atoms): 22 to 109 s each on 4 vCPUs (AMD EPYC).", "ωB97X-D3(BJ) relaxations of an anion, with its vibrations, and its single points in four functionals and with spin–orbit coupling, in PySCF, 2 runs (3 to 4 atoms): 26 to 186 s each on 4 vCPUs (AMD EPYC).", "ωB97X-D3(BJ) relaxations of an anion, in PySCF (1 atoms): 58 s on 4 vCPUs (Intel Xeon).", "a repeat of two charges' ωB97M-V single points, for the orbital between them, in PySCF, 3 runs (4 atoms): 30 to 32 s each on 4 vCPUs (AMD EPYC)."]}